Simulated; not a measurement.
{"formula": "Bi2Cu2O2TeS", "space_group": "P4mm", "property": "surface energy and band edges", "of": {"face": "(1 0 2)", "terminations": ["O, with Cu at 0.27 Å and Te at 0.55 Å beneath it as cut", "Cu, with O at 0.27 Å and S at 0.68 Å beneath it as cut"]}, "method": {"name": "r²SCAN on a slab, with HSE06 for the band edges that are marked so", "program": "dft", "known_error": "In our tests on ten faces, ionisation energies were on average 0.4 eV off in HSE06 and 0.8 in r²SCAN, and up to 1.1 and 1.7 too low (MgO), and seven faces' affinities 0.3 and 0.4 eV off on average, and up to 0.9 and 1.2; the surface energy is untested."}, "notes": ["The band edges given are the crystal's own.", "The surface stress is rough: in our test on one face of a metal, it went from 0.8 to 1.9 N/m with the mesh and the thickness.", "The cut breaks 4.2 Bi–O (2.30 to 2.37 Å), 4.2 Bi–Te (3.34 Å), 2.1 Cu–S (2.34 Å) and 2.1 Cu–Te (2.71 Å) bonds per nm², besides 4.2 Bi–S (3.28 Å) and 4.2 Cu–Cu (2.79 Å) contacts, for the two new faces together.", "The slab's two sides differ, so its energy and stress are their means, and any pair of numbers is in the order of the terminations.", "The slab is bare and stoichiometric. A learned potential (PET-OMat) chose its cut and starting positions, from which r²SCAN relaxed it, with its middle held. A reconstruction may have been missed.", "The remaining notes are on the crystal's structure and ground state.", "r²SCAN binds monovalent Cu in oxides too weakly against divalent Cu and the metal, by about 0.1 eV for each Cu atom in our test against measurement. So it makes Cu₂O unstable against CuO and Cu, though the real one is stable.", "The ground state's two gaps alone don't show whether spin–orbit coupling has inverted the bands.", "r²SCAN puts Cu's and Ag's filled d levels too high, so such a compound's gap is typically 0.6 to 1.1 eV too narrow, and can close.", "With spin–orbit coupling a gap in r²SCAN is usually too narrow, unless the bands are inverted, so it needn't be nearer the real one than the gap without."], "caution": "Some of these results are doubtful; see the notes after them.", "structure": {"cell": {"a": 3.95, "c": 9.153}, "sites": [["Bi", "1a", 0, 0, 0], ["Bi", "1b", 0.5, 0.5, 0.2714], ["Cu", "2c", 0.5, 0, 0.6741], ["O", "2c", 0.5, 0, 0.1291], ["Te", "1a", 0, 0, 0.4708], ["S", "1b", 0.5, 0.5, 0.8112]], "relaxed_in": "r²SCAN", "starting_structure": "a calculated one from the Open Quantum Materials Database", "slab": {"atoms": 48, "thickness_A": 17.9, "surface_cell": {"a": 3.95, "b": 12.09, "gamma": 90.0}}}, "values": {"mean_surface_energy_J_per_m2": 0.43, "ionisation_energy_eV": [4.42, 4.32], "electron_affinity_eV": [4.14, 4.04], "ionisation_energy_hse06_eV": [4.63, 4.56], "electron_affinity_hse06_eV": [4.08, 4.01], "work_function_eV": [3.93, 3.83], "mean_tensile_surface_stress_averaged_over_directions_N_per_m": 0.2, "outer_atoms_move_out_from_slab_middle_A": [{"O": -0.22}, {"Cu": -0.86}]}, "ground_state": {"method": "r²SCAN", "program": "dft", "energy_above_hull_meV_per_atom": 20, "magnetic_order": "none"}, "notes_on_the_results": {"notes": ["The slab has next to no gap, because its faces have states of their own or charge passes between them. Moments or a larger reconstruction could open a gap and lower the energy.", "In the slab's middle the Fermi level lies 0.2 eV above the crystal's gap. In a thick crystal, charge would pass between the face and the inside and bend the bands, so the ionisation energy and the affinity may be too high by about as much.", "HSE06 was run on a mesh that is coarse for a slab with no gap, so its band edges are less sure.", "The values leave out spin–orbit coupling, which takes the crystal's gap from 0.28 to 0.05 eV, and can move both band edges. If it inverts the bands, the real face may have states that cross the gap."]}, "run_times": {"this_property": ["The learned potential PET-OMat, first guess at the structure, which DFT may not use (8 atoms): 6 s on 4 vCPUs (AMD EPYC).", "The learned potential PET-OMat, screening and relaxations of candidate slabs, 3 runs (at most 128 atoms): from 20 s (1 face) to 3.7 min (13 faces) on 16 vCPUs (AMD EPYC), summing to 4.9 min.", "r²SCAN single point, 14 runs (cell with vacuum): from 25 s (24 atoms, 32 k-points) to 5.7 min (40 atoms, 84 k-points) on 16 vCPUs, summing to 28 min.", "r²SCAN single point, 10 runs: from 24 s (8 atoms, 240 k-points) to 2.3 min (8 atoms, 1,512 k-points) on 4 vCPUs (Intel Xeon), summing to 9.4 min.", "r²SCAN relaxation in a fixed cell, 12 runs (cell with vacuum): from 39 s (32 atoms, 12 k-points, 6 steps) to 3.1 min (48 atoms, 30 k-points, 7 steps) on 16 vCPUs, summing to 14 min.", "r²SCAN single point with band energies, 2 runs (bands at 21 k-points, cell with vacuum): 82 s (40 atoms, 84 k-points) and 3.2 min (48 atoms, 70 k-points) on 16 vCPUs.", "r²SCAN single point with band energies, 2 runs (8 atoms, bands at 1 k-point): 10 s (147 k-points) and 13 s (128 k-points) on 4 vCPUs (Intel Xeon).", "HSE06 single point with band energies (8 atoms, 147 k-points, bands at 4 k-points): 27 s on 16 vCPUs (Intel Xeon).", "HSE06 single point (8 atoms, 147 k-points): 44 s on 16 vCPUs (AMD EPYC).", "HSE06 single point with band energies (8 atoms, 147 k-points, bands at 5 k-points): 43 s on 16 vCPUs (AMD EPYC).", "HSE06 single point, 4 runs (cell with vacuum): from 80 s to 2.1 min (both of those: 24 atoms, 18 k-points) on 16 vCPUs, summing to 7.2 min.", "Together these used 17 vCPU-hours.", "These runs were for 4 cuts of its faces together."]}}